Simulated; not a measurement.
{"formula": "CmSCl", "space_group": "P2_1/c", "property": "refractive index and optical absorption", "method": {"name": "r²SCAN+rVV10 by independent particles, moved to HSE06's gap, without excitons, local fields, phonons or spin–orbit coupling", "program": "dft", "known_error": "We have no test on magnets, and in our tests on 54 other crystals with direct gaps over 1.2 eV, it missed the refractive index measured below the gap by 3% on average."}, "notes": ["In a magnet one shift for all transitions is crude, and those within an ion's own shell, which colour many such crystals, are missing. If p, d or f levels of Cm form a band edge, spin–orbit coupling mixes them, which can brighten a weak or forbidden transition, though not one that parity forbids, and can shrink the spread between polarisations. r²SCAN+rVV10 misplaces the f levels of Cm, so the transitions from or to them are unreliable.", "Spin–orbit coupling, which is left out, narrows the band gap by an estimated 0.14 eV, and may move the onsets by as much.", "The onsets share the error of HSE06's gap. We have no test on such magnets, and in our tests on four magnetic dioxides of actinides HSE06 missed the measured gap by 0.3 eV on average.", "Coordinates of k are in the reciprocal axes of the conventional cell.", "The remaining notes are on the crystal's structure and ground state.", "Nearly all the compounds of Cm from which the hull is built are copies of like elements' compounds, so a missing competing phase is likelier than usual.", "The gap in r²SCAN+rVV10 is typically 20 to 30% too narrow, by our tests.", "With spin–orbit coupling a gap in r²SCAN+rVV10 is usually too narrow, so it needn't be nearer the real one than the gap without.", "r²SCAN+rVV10 can choose the wrong magnetic order, or give one to a crystal that really has none."], "structure": {"cell": {"a": 6.728, "b": 6.82, "c": 6.863, "beta": 100.38}, "sites": [["Cm", "4e", 0.1899, 0.0432, 0.292], ["S", "4e", 0.063, 0.742, 0.511], ["Cl", "4e", 0.4307, 0.1494, 0.6771]], "relaxed_in": "r²SCAN+rVV10", "starting_structure": "a guess, made by putting other elements into another crystal's structure, with its cell estimated from like compounds, by learned potentials and a fit to DFT's volumes"}, "values": {"refractive_index_at_long_wavelengths": 2.21, "electronic_permittivity": 4.89, "refractive_index_at_589_nm": 2.3, "refractive_index_at_589_nm_by_polarisation": {"perpendicular to the bc plane": 2.19, "along c": 2.34, "along b": 2.36}, "birefringence_at_long_wavelengths": 0.137, "birefringence_at_589_nm": 0.167, "abbe_number": 19, "onset_of_direct_absorption_at_1_per_μm_eV": 3.86, "onset_above_band_gap_eV": 0.17, "onset_of_direct_absorption_at_10_per_μm_eV": 3.96, "direct_absorption_at_589_nm_per_μm": 0, "efficiency_of_an_ideal_solar_cell_0.5_μm_thick_by_direct_absorption_percent": 0.2}, "ground_state": {"method": "r²SCAN+rVV10", "program": "dft", "energy_above_hull_meV_per_atom": 7, "magnetic_order": "antiferromagnetic"}, "notes_on_the_results": {"notes": ["Every transition is moved up by 1.01 eV, which makes the least direct gap 3.80 eV, as in HSE06. The band gap in HSE06 is 3.69 eV, and without phonons nothing is absorbed between the two.", "The transition across r²SCAN+rVV10's least direct gap, at the zone-boundary point k = (0, 0.5, 0), is forbidden or nearly so: its Kane energy 2|p|²/m is under 0.01 eV. The first transition at that point whose mean Kane energy is 1 eV or more lies 1.95 eV higher.", "Some polarisation reaches 1 per μm at 3.84 eV, and at 4.15 eV all of them do, a spread of 0.31 eV. The first polarisation lies along c and the last nearly perpendicular to the bc plane, 86° apart.", "Up to 11 eV, the mean ε₂, smoothed by 0.1 eV, has peaks of 3.7 at 4.5 eV, 4.3 at 5.4 eV and 6.5 at 8.7 eV."]}, "run_times": {"this_property": ["HSE06 single point with band energies (12 atoms, 3×3×3 k-mesh, bands at 9 k-points, spin-polarised): 6.7 min on 16 vCPUs (Intel Xeon).", "r²SCAN+rVV10 single point with independent-particle optics, 2 runs (12 atoms, 126 k-points, spin-polarised): 2.2 min (1 k-point for the optics, 73 empty bands) and 10 min (105 empty bands, k·p interpolation between the k-points) on 16 vCPUs.", "Together these used 5.0 vCPU-hours."]}}